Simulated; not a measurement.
{"formula": "HgCr2S4", "space_group": "Fd-3m", "property": "the phonon spectrum, its stability, and the vibrational entropy and zero-point energy", "method": {"name": "harmonic phonons, starting from the crystal as relaxed in r²SCAN", "program": "dft", "settings": {"functional": "r2SCAN"}, "run_in": "r²SCAN", "as_run": ["Harmonic phonons with r²SCAN, by frozen waves at 3 distinct wavevectors, interpolated by phonopy from a superlattice that is at least 14 Å across. The LO–TO splitting is from Born charges and ε∞ found by perturbation theory with PBEsol+U, on the crystal as relaxed in that."], "by_quantity": ["standard entropy: r²SCAN, harmonic, at 298 K", "heat capacity: r²SCAN, harmonic, at constant volume, at 298 K", "highest phonon at Γ without LO–TO splitting: r²SCAN, harmonic"], "in_general": "Force constants come from frozen waves, after relaxing the crystal again if the functional is another, and the LO–TO splitting from Born charges. Anharmonicity is left out, so a structure that heat keeps stable can have imaginary modes. Soft modes depend strongly on the cell, and therefore on the functional. Nine in ten simple crystals' entropies lie within 6% of measured ones (76 tests; CRC Handbook; Robie and Hemingway, 1995). The DFT code gives the forces and Born charges. Our own scripts find the force constants and frequencies at the calculated wavevectors. phonopy interpolates between them, and the scripts sum over its modes."}, "notes": ["Dispersion: every mode's frequency in cm⁻¹ along three lines from Γ, in the reciprocal axes of the conventional cell, up to the wave that doubles the primitive cell. A point with * is interpolated. At ζ = 0 the modes have the field of a long wave along that line."], "structure": {"origin_choice": 2, "cell": {"a": 10.295}, "sites": [["Hg", "8a", 0.125, 0.125, 0.125], ["Cr", "16d", 0.5, 0.5, 0.5], ["S", "32e", 0.2658, 0.2658, 0.2658]], "relaxed_in": "r²SCAN", "starting_structure": "a calculated one from the Materials Project"}, "values": {"has_no_imaginary_phonon_by_r²SCAN": true, "lowest_optical_phonon_at_Γ_(negative_if_imaginary)_by_r²SCAN_in_cm⁻¹": 64, "highest_phonon_at_Γ_without_the_LO_shift_by_r²SCAN_in_cm⁻¹": 382, "lowest_phonon_among_the_waves_that_double_the_cell_(negative_if_imaginary)_by_r²SCAN_in_cm⁻¹": 46, "most_imaginary_phonon_(negative_or_0_if_there_is_none)_by_r²SCAN_in_cm⁻¹": 0, "top_of_the_phonon_spectrum_by_r²SCAN_in_cm⁻¹": 384, "mean_phonon_frequency_by_r²SCAN_in_cm⁻¹": 231, "ratio_of_the_lowest_phonon_gap's_upper_edge_to_its_lower_(1_if_there_is_no_gap)_by_r²SCAN": 1, "zero-point_energy_by_r²SCAN_in_meV_per_atom": 43.0, "vibrational_entropy_at_298_K_by_r²SCAN_in_J/(K·mol_of_atoms)": 27.5, "harmonic_heat_capacity_at_298_K_by_r²SCAN_in_J/(K·mol_of_atoms)": 22.2}, "notes_on_the_results": {"notes": ["Harmonic phonons with r²SCAN, by frozen waves at 3 distinct wavevectors, interpolated by phonopy from a superlattice that is at least 14 Å across. The LO–TO splitting is from Born charges and ε∞ found by perturbation theory with PBEsol+U, on the crystal as relaxed in that.", "Stability: no mode is imaginary at the wavevectors that were calculated, and the interpolation finds none between them, though it can miss a weak instability to a uniform strain.", "At Γ the optical modes are at 64 (×3), 73 (×3), 132 (×3), 207 (×2), 234 (×3), 234 (×3), 252 (×2), 267 (×3), 293 (×2), 296 (×3), 303, 318 (×3), 331 (×3), 358 (×3), 375 and 382 cm⁻¹. That is without the field of a longitudinal wave, which raises no mode above the highest. The whole spectrum's top is 384 cm⁻¹.", "On the zone's boundary, where a wave doubles the cell, the lowest mode at each point is 46 cm⁻¹ at L and 50 cm⁻¹ at X. The softest has 75% of its kinetic energy on Hg, 14% on S and 11% on Cr, and moves the atoms mostly across the wavevector. Hg moves furthest.", "The spectrum has no gap wider than 6 cm⁻¹.", "The mean frequency is 231 cm⁻¹. By element it is 68 for Hg, 234 for Cr and 271 for S. At 298 K the root-mean-square displacement along one axis is 0.108 Å for Hg, 0.078 Å for Cr and 0.083 Å for S.", "The zero-point energy is 43.0 meV per atom, and the vibrational free energy, with it, is 1 meV per atom at 298 K, −113 at 600 K and −323 at 1000 K. At 298 K the entropy is 27.5 and the heat capacity at constant volume 22.2 J/(K·mol of atoms), which is 89% of 3R. These leave out anharmonicity, thermal expansion and the spins' part.", "Along (ζ, 0, 0), ζ = 0: 0 (×3), 64 (×3), 73 (×2), 78, 132 (×3), 207 (×2), 234 (×2), 234 (×3), 236, 252 (×2), 267 (×3), 293 (×2), 296 (×3), 303, 318 (×2), 331 (×3), 332, 358 (×2), 365, 375, 382; ζ = 1/2*: 39 (×2), 59 (×2), 60, 64, 91 (×2), 100, 137 (×2), 144, 192, 195, 205 (×2), 233, 244, 253, 256 (×2), 256, 261, 275 (×2), 288, 290, 294 (×3), 306, 317 (×2), 330 (×2), 333, 345, 355 (×2), 360, 368, 380; ζ = 1: 50 (×2), 57 (×2), 67 (×2), 108 (×2), 160 (×2), 162 (×2), 168 (×2), 171 (×2), 231 (×2), 253 (×2), 273 (×2), 274 (×2), 277 (×2), 289 (×2), 298 (×2), 314 (×2), 328 (×2), 328 (×2), 349 (×2), 355 (×2), 366 (×2).", "Along (ζ, ζ, 0), ζ = 0: as above; ζ = 1/2*: 43, 51, 55, 59, 62, 64, 90, 109, 129, 133, 139, 164, 165, 188, 207, 210, 213, 240, 250, 253, 259, 268, 272, 274, 283, 285, 286, 290, 294, 297, 311, 313, 317, 329, 336, 338, 339, 341, 355, 367, 367, 380; ζ = 1: 50 (×2), 57 (×2), 67 (×2), 108 (×2), 160 (×2), 162 (×2), 168 (×2), 171 (×2), 231 (×2), 253 (×2), 273 (×2), 274 (×2), 277 (×2), 289 (×2), 298 (×2), 314 (×2), 328 (×2), 328 (×2), 349 (×2), 355 (×2), 366 (×2).", "Along (ζ, ζ, ζ), ζ = 0: as above; ζ = 1/4*: 31 (×2), 57, 60 (×2), 65, 82 (×2), 105, 127, 141 (×2), 193 (×2), 220, 220 (×2), 241, 250 (×2), 258 (×2), 266, 276 (×2), 289 (×2), 291, 295 (×2), 301, 316 (×2), 331, 332 (×2), 344, 353 (×2), 366, 372, 383; ζ = 1/2: 46 (×2), 54 (×2), 61, 69, 90 (×2), 121, 154 (×2), 167, 174 (×2), 176, 218 (×2), 249, 252 (×2), 261, 269 (×2), 276 (×2), 285, 291 (×2), 293 (×2), 314 (×2), 314, 323, 333 (×2), 345 (×2), 353, 361, 374, 384."]}, "run_times": {"this_calculation": ["r²SCAN single point (14 atoms, 6×6×6 k-mesh, spin-polarised): 33 s on 4 vCPUs (Intel Xeon).", "r²SCAN single point, 14 runs (spin-polarised): from 31 s (14 atoms, 6×6×6 k-mesh) to 4.8 min (28 atoms, 108 k-points) on 16 vCPUs, summing to 28 min.", "PBEsol+U single point, 14 runs (14 atoms, spin-polarised): from 6 s (3×3×3 k-mesh, light settings) to 30 s (4×4×4 k-mesh) on 4 vCPUs (Intel Xeon), summing to 3.3 min.", "PBEsol+U search for the lowest filling of the orbitals, 2 runs (14 atoms, 2×2×2 k-mesh, spin-polarised, light settings): 5 s each on 4 vCPUs (Intel Xeon).", "PBEsol+U relaxation (14 atoms, 4×4×4 k-mesh, spin-polarised, 5 steps): 17 s on 4 vCPUs (Intel Xeon).", "PBEsol+U single point with band energies, 2 runs (14 atoms, 5×5×5 k-mesh, spin-polarised): 8 s (bands at 2 k-points) and 18 s (bands at 33 k-points) on 4 vCPUs (Intel Xeon).", "PBEsol+U DFPT permittivity and Born charges with their ground state (14 atoms, 5×5×5 k-mesh, 10×10×10 k-mesh for the field's response in a reduced basis, spin-polarised): 2.9 min on 16 vCPUs (Intel Xeon).", "PBEsol+U DFPT permittivity and Born charges with their ground state (14 atoms, 8×8×8 k-mesh, 12×12×12 k-mesh for the field's response in a reduced basis, spin-polarised): 2.3 min on 32 vCPUs (AMD EPYC).", "phonopy, phonon spectrum and thermal properties from given force constants (14 atoms): 2 s on 4 vCPUs (AMD EPYC).", "phonopy, phonon dispersion from given force constants (14 atoms): 1 s on 4 vCPUs (AMD EPYC).", "Together these used 9.9 vCPU-hours."]}}